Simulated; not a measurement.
{"material": "amorphous Si₇₃Y₂₂B₅ oxide", "family": "silicate glasses and oxynitrides", "design": {"base": "Si", "second": "Y", "second_percent": 22, "third": "B", "third_percent": 5, "fourth": null, "fourth_percent": 0, "nitrogen": 0}, "nominal_atomic_percent": {"B": 1.75, "O": 65.1, "Si": 25.48, "Y": 7.68}, "method": "One cell of this glass, which learned potentials quenched from the melt and DFT then relaxed. One cell's values scatter about the glass's. Springs kept the hot anions from pairing. So fast a quench leaves more disorder than a real glass has, and the composition may really crystallise or unmix. VASP then calculated the cells in r²SCAN+rVV10 at one k-point, without spin. A cell counts as relaxed if no force is over 0.15 eV/Å. A learned potential proposes how the ions follow a strain or a field, and directions in which it slides are pinned. That can leave one cell's modulus a fifth too high. The moduli are Voigt's averages, an upper bound. Neighbours are counted within 1.32 times the cation's usual distance to its three nearest anions, and their means are over the cations. The mean bond length averages each kind of bond's median. The formation energy is from the elements' crystals and molecules, whose runs had their own cutoff and k-meshes, with no correction. The electrons' responses are plain r²SCAN's. The spectrum is of independent electrons on a finer mesh, with the empty bands raised by HSE06's shift. Tauc's line is fitted where α is 30,000 to 200,000 per cm, and no gap is given where it ends well below the cells' lowest transitions. The index is at 633 nm, from ε∞ in a finite field, with that spectrum's dispersion.", "check_against_measurements": {"summary": "Against measurements on dense films and bulk glasses of oxides and oxynitrides, this method's mean error, and its root-mean-square error in a change, were: density 1% low and 5% (45 cases); Young's modulus 18% low and 21% (29 cases); index 1% high and 3% (34 cases); dielectric constant κ 3% low and 37% (76 cases); Tauc gap 13% low and 23% (31 cases, and 1 with no value). Over amorphous materials of all sorts, they were 1% high and 2% for 50 bond lengths, and 1% high and 13% for 53 coordination numbers. No formation energy or thermal conductivity was compared.", "properties": {"density": {"bar": "met", "least_change_taken_as_resolved": "12%"}, "Young's modulus": {"bar": "missed, with an error in a change of 21% (23% among films), against a bar of 11% and 64% for predicting no change", "least_change_taken_as_resolved": "26%"}, "refractive index": {"bar": "missed, with an error in a change of 4.1% among films, against a bar of 3.5% and 19% for predicting no change", "least_change_taken_as_resolved": "7%"}, "dielectric constant κ": {"bar": "missed, with an error in a change of 37% (45% among films), against a bar of 15% and 90% for predicting no change", "least_change_taken_as_resolved": "57%"}, "Tauc gap": {"bar": "missed, with an error in a change of 23%, against a bar of 9% and 39% for predicting no change", "least_change_taken_as_resolved": "26%"}, "mean bond length": {"bar": "missed, with an error in a change of 2.7% among films, against a bar of 2% and 22% for predicting no change", "least_change_taken_as_resolved": "4%"}, "mean coordination number": {"bar": "missed, with an error in a change of 13% (15% among films), against a bar of 10% and 69% for predicting no change", "least_change_taken_as_resolved": "17%"}}}, "atoms_in_the_cell": {"B": 2, "O": 67, "Si": 26, "Y": 8}, "density_g_per_cm3": 2.862, "youngs_modulus_gpa": 82.096, "mean_coordination": 4.472, "mean_bond_length_angstrom": 1.829, "formation_energy_ev_per_atom": -3.135, "bulk_modulus_gpa": 54.812, "shear_modulus_gpa": 32.829, "failures": [], "structure_from_the_learned_potential": {"cubic_cell_side_angstrom": 11.389, "positions_angstrom": {"B": [[2.119, 1.693, 7.317], [9.772, 3.168, 3.828]], "O": [[4.543, 8.048, 2.739], [8.451, 1.492, 1.275], [4.761, 1.889, 9.964], [3.829, 1.58, 1.027], [3.046, 0.164, 3.076], [10.356, 3.507, 7.503], [5.618, 8.852, 0.547], [7.883, 4.291, 8.212], [4.486, 1.603, 4.808], [6.852, 4.555, 1.594], [4.534, 3.866, 0.336], [6.856, 11.003, 6.874], [9.712, 8.208, 11.383], [2.402, 7.986, 5.867], [9.554, 3.095, 9.863], [5.194, 3.887, 6.034], [1.244, 4.003, 2.707], [3.339, 2.068, 7.758], [5.966, 3.372, 3.628], [7.898, 7.64, 1.601], [8.49, 1.673, 7.864], [6.712, 4.623, 10.529], [1.284, 1.451, 1.749], [7.747, 10.369, 0.512], [7.474, 6.79, 9.373], [1.982, 0.496, 6.591], [1.028, 2.438, 7.603], [9.997, 3.444, 5.097], [3.399, 3.914, 4.123], [8.506, 3.481, 3.208], [5.077, 6.334, 0.681], [10.43, 7.564, 5.555], [0.529, 10.311, 4.831], [3.087, 8.12, 0.463], [3.852, 10.427, 5.235], [10.384, 10.071, 9.735], [7.372, 5.723, 4.015], [0.962, 6.023, 7.133], [4.576, 11.213, 8.199], [2.578, 10.745, 0.609], [1.71, 5.873, 4.592], [2.616, 9.572, 9.597], [5.557, 6.444, 5.706], [10.587, 2.482, 2.979], [6.743, 8.311, 4.463], [5.549, 5.361, 8.216], [10.301, 10.795, 0.853], [0.368, 8.091, 8.594], [3.396, 5.645, 6.709], [10.488, 7.726, 2.478], [0.761, 9.053, 0.084], [9.507, 5.636, 0.999], [1.096, 3.425, 5.356], [4.947, 8.982, 7.132], [9.953, 6.358, 7.926], [7.526, 1.665, 5.419], [2.352, 2.834, 10.542], [11.188, 3.26, 0.551], [9.417, 8.877, 7.577], [0.253, 10.388, 7.431], [10.933, 1.218, 5.907], [0.456, 5.534, 9.648], [8.005, 6.892, 6.346], [8.469, 10.877, 2.874], [6.615, 9.733, 9.143], [5.656, 11.139, 3.394], [5.981, 1.939, 7.647]], "Si": [[2.316, 9.379, 11.155], [9.452, 7.419, 6.809], [10.757, 9.365, 8.34], [7.244, 1.205, 6.911], [2.111, 6.405, 6.121], [4.956, 5.309, 6.744], [8.799, 11.284, 1.297], [2.66, 0.618, 1.583], [9.443, 7.196, 1.362], [4.532, 7.825, 1.121], [9.003, 3.136, 8.343], [4.251, 0.124, 4.137], [0.47, 11.303, 6.059], [6.971, 5.345, 9.047], [7.154, 4.403, 3.176], [4.709, 3.179, 4.683], [10.654, 9.544, 11.259], [1.814, 4.261, 4.186], [5.729, 4.904, 0.415], [7.034, 6.881, 5.095], [4.679, 1.45, 8.425], [5.861, 10.133, 7.843], [0.432, 2.796, 1.943], [3.804, 2.554, 11.109], [0.097, 6.469, 8.436], [11.175, 2.83, 6.222]], "Y": [[7.412, 8.542, 10.643], [7.314, 1.23, 3.413], [0.473, 3.436, 9.738], [8.987, 3.622, 0.516], [4.525, 8.431, 4.921], [6.812, 9.315, 2.399], [0.286, 8.276, 4.104], [2.861, 9.805, 7.525]]}}, "structure_relaxed_by_dft": {"cubic_cell_side_angstrom": 11.373, "positions_angstrom": {"B": [[2.126, 1.706, 7.304], [9.767, 3.174, 3.832]], "O": [[4.488, 8.023, 2.732], [8.434, 1.502, 1.27], [4.761, 1.858, 9.961], [3.825, 1.573, 1.043], [3.029, 0.162, 3.087], [10.349, 3.524, 7.495], [5.611, 8.842, 0.56], [7.861, 4.283, 8.178], [4.465, 1.602, 4.819], [6.839, 4.539, 1.593], [4.533, 3.856, 0.322], [6.86, 10.983, 6.853], [9.7, 8.193, 11.368], [2.394, 7.968, 5.875], [9.529, 3.1, 9.847], [5.193, 3.873, 6.043], [1.258, 3.978, 2.685], [3.35, 2.07, 7.748], [5.963, 3.365, 3.63], [7.892, 7.635, 1.619], [8.5, 1.667, 7.837], [6.721, 4.616, 10.515], [1.267, 1.422, 1.738], [7.737, 10.36, 0.508], [7.479, 6.784, 9.36], [1.975, 0.505, 6.585], [1.039, 2.464, 7.584], [9.999, 3.475, 5.096], [3.415, 3.931, 4.107], [8.504, 3.485, 3.202], [5.079, 6.324, 0.676], [10.421, 7.549, 5.56], [0.546, 10.299, 4.833], [3.09, 8.092, 0.409], [3.832, 10.407, 5.243], [10.36, 10.07, 9.722], [7.357, 5.72, 4.008], [0.949, 6.003, 7.133], [4.577, 11.186, 8.178], [2.59, 10.711, 0.62], [1.707, 5.863, 4.585], [2.607, 9.583, 9.558], [5.537, 6.429, 5.699], [10.577, 2.47, 2.992], [6.712, 8.301, 4.45], [5.531, 5.365, 8.219], [10.291, 10.785, 0.853], [0.357, 8.086, 8.576], [3.379, 5.621, 6.712], [10.493, 7.72, 2.472], [0.763, 9.043, 0.065], [9.494, 5.628, 1.011], [1.118, 3.411, 5.335], [4.947, 8.956, 7.106], [9.929, 6.347, 7.93], [7.509, 1.681, 5.402], [2.35, 2.8, 10.527], [11.155, 3.238, 0.551], [9.385, 8.867, 7.569], [0.234, 10.394, 7.423], [10.912, 1.236, 5.9], [0.457, 5.531, 9.658], [7.985, 6.883, 6.339], [8.453, 10.866, 2.867], [6.611, 9.711, 9.123], [5.643, 11.123, 3.403], [5.987, 1.928, 7.643]], "Si": [[2.317, 9.366, 11.115], [9.432, 7.405, 6.809], [10.731, 9.36, 8.324], [7.247, 1.201, 6.895], [2.095, 6.383, 6.122], [4.943, 5.298, 6.745], [8.789, 11.279, 1.29], [2.654, 0.605, 1.588], [9.436, 7.189, 1.37], [4.515, 7.81, 1.112], [8.993, 3.139, 8.321], [4.235, 0.124, 4.147], [0.462, 11.303, 6.052], [6.967, 5.34, 9.03], [7.15, 4.397, 3.175], [4.707, 3.176, 4.685], [10.638, 9.532, 11.243], [1.825, 4.256, 4.165], [5.727, 4.893, 0.409], [7.013, 6.874, 5.09], [4.683, 1.436, 8.415], [5.86, 10.108, 7.818], [0.425, 2.774, 1.939], [3.803, 2.535, 11.099], [0.091, 6.458, 8.44], [11.178, 2.848, 6.218]], "Y": [[7.4, 8.532, 10.631], [7.304, 1.236, 3.399], [0.477, 3.431, 9.741], [8.96, 3.626, 0.508], [4.5, 8.41, 4.903], [6.798, 9.318, 2.399], [0.29, 8.273, 4.107], [2.853, 9.792, 7.478]]}}, "run_times": ["melt and quench on the learned potential PET-MAD-S 1.6 (with VASP's single points, to correct its pressure), 6 runs (98 to 103 atoms): 6,426 to 7,910 s each on 4 vCPUs (AMD EPYC).", "r²SCAN+rVV10 relaxation in VASP, 6 runs (98 to 103 atoms): 232 to 1,391 s each on 16 vCPUs (AMD EPYC, Intel Xeon).", "r²SCAN response to a field in VASP, 4 runs (98 to 103 atoms): 1,070 to 2,372 s each on 16 vCPUs (AMD EPYC, Intel Xeon).", "r²SCAN response to a field in VASP (again, by damped steps, as the Born charges had missed their sum rule), 3 runs (103 atoms): 2,059 to 5,847 s each on 16 vCPUs (AMD EPYC).", "r²SCAN+rVV10 force constants in VASP, 4 runs (98 to 103 atoms): 565 to 871 s each on 16 vCPUs (AMD EPYC).", "r²SCAN+rVV10 elastic constants in VASP, 6 runs (98 to 103 atoms): 1,012 to 1,666 s each on 16 vCPUs (AMD EPYC).", "HSE06 levels in VASP, 4 runs (98 to 103 atoms): 246 to 375 s each on 16 vCPUs (AMD EPYC, Intel Xeon).", "r²SCAN optical spectrum in VASP, 4 runs (98 to 103 atoms): 413 to 1,272 s each on 16 vCPUs (AMD EPYC, Intel Xeon)."]}